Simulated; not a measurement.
{"formula": "LaSF", "space_group": "P4/nmm", "property": "lattice thermal conductivity", "of": {"temperature_K": 300}, "method": {"name": "the phonons' Boltzmann equation with three-phonon, four-phonon and isotope scattering, and wave-like tunnelling between branches, on forces from r²SCAN", "program": "The DFT code, phono3py 4.13 and FourPhonon 1.3, with our own scripts for the force constants", "known_error": "In our test of r²SCAN near 300 K on 44 crystals that are bonded in three dimensions, it lay typically 13% above single crystals' measured values and 50% above polycrystals', and one in ten was off by a factor of 2."}, "notes": ["The conductivity is a mean over directions, for the perfect lattice as it is at 0 K, whether or not that survives to this temperature.", "The force constants were fitted to the forces in 108 randomly displaced supercells, with Born charges found by perturbation theory with r²SCAN.", "The strongest bonds set the cubic forces' share, which says little of a loosely held atom.", "The carriers' medians are weighted by the heat that each mode carries, and that of the free path needn't be the product of the other two. These medians follow whichever modes still carry the heat, so more scattering can raise them.", "Branches are counted from the lowest at each wavevector.", "The phonons' mesh has 2,025 wavevectors, and a listed mode's share of the heat is that of all its equivalent wavevectors together. The modes nearest Γ also stand for the longer waves that the mesh misses, so their shares, and those of the lowest frequencies, depend on the mesh.", "Tunnelling between branches is in the conductivity, and is left out of the shares of the heat and of the medians.", "The grains' walls are taken to scatter every phonon. The values by axis within one grain have the bulk crystal's tunnelling.", "Wavevectors q are in the reciprocal axes of the conventional cell.", "The remaining notes are on the crystal's structure and ground state.", "The gap in r²SCAN is typically 20 to 30% too narrow, by our tests."], "caution": "The crystal's structure or ground state is in some doubt; see the notes after the results.", "structure": {"origin_choice": 2, "cell": {"a": 4.055, "c": 6.972}, "sites": [["La", "2c", 0.25, 0.25, 0.2299], ["S", "2c", 0.25, 0.25, 0.6517], ["F", "2a", 0.75, 0.25, 0]], "relaxed_in": "r²SCAN", "starting_structure": "a measured one from the Crystallography Open Database"}, "values": {"conductivity_W_per_m_K": 4.7, "conductivity_by_axis_W_per_m_K": {"a": 4.8, "b": 4.8, "c": 4.5}, "isotopically_pure_conductivity_W_per_m_K": 4.7, "conductivity_in_100_nm_grains_W_per_m_K": 3.5, "conductivity_by_axis_within_one_100_nm_grain_W_per_m_K": {"a": 3.6, "b": 3.6, "c": 3.3}, "frequency_below_which_heat_is_carried_in_100_nm_grains_cm-1": {"50%": 83, "90%": 209}, "percent_of_heat_by_the_lowest_three_branches_in_100_nm_grains": 64, "lattice_thermal_diffusivity_mm2_per_s": 2.4, "isochoric_heat_capacity_MJ_per_m3_K": 2.0, "heat_carriers": {"median_free_path_nm": 20, "median_speed_km_per_s": 2.6, "median_lifetime_ps": 6.9, "percent_of_heat_capacity_that_carries_half_the_heat": 1.8}, "frequency_below_which_heat_is_carried_cm-1": {"50%": 67, "90%": 174}, "percent_of_heat_by_frequency_cm-1": {"0 to 25": 9, "25 to 50": 25, "50 to 75": 23, "75 to 100": 16, "100 to 125": 10, "125 to 150": 5, "150 to 175": 3, "175 to 200": 2, "200 to 225": 2, "225 to 250": 3, "over 250": 3}, "percent_of_heat_by_branch": {"1": 22, "2": 21, "3": 30, "4": 7, "5": 7, "6": 3, "7 to 18": 10}, "modes_that_carry_the_most_heat": [{"branch": 3, "at": "q = (1/15, 0, 0)", "equivalent_wavevectors": 4, "frequency_cm-1": 30, "speed_km_per_s": 5.4, "lifetime_ps": 53, "percent_of_heat": 4.4}, {"branch": 3, "at": "q = (1/15, 0, 1/9)", "equivalent_wavevectors": 8, "frequency_cm-1": 41, "speed_km_per_s": 5.3, "lifetime_ps": 23, "percent_of_heat": 3.2}, {"branch": 3, "at": "q = (1/15, 1/15, 1/9)", "equivalent_wavevectors": 8, "frequency_cm-1": 51, "speed_km_per_s": 5.2, "lifetime_ps": 19, "percent_of_heat": 2.3}, {"branch": 1, "at": "q = (1/15, 0, 1/9)", "equivalent_wavevectors": 8, "frequency_cm-1": 20, "speed_km_per_s": 2.6, "lifetime_ps": 62, "percent_of_heat": 2.1}, {"branch": 3, "at": "q = (1/15, 1/15, 0)", "equivalent_wavevectors": 4, "frequency_cm-1": 42, "speed_km_per_s": 5.3, "lifetime_ps": 29, "percent_of_heat": 2.0}, {"branch": 3, "at": "q = (0, 0, 1/9)", "equivalent_wavevectors": 2, "frequency_cm-1": 26, "speed_km_per_s": 5.0, "lifetime_ps": 57, "percent_of_heat": 1.9}, {"branch": 3, "at": "q = (2/15, 1/15, 1/9)", "equivalent_wavevectors": 16, "frequency_cm-1": 71, "speed_km_per_s": 4.9, "lifetime_ps": 8.4, "percent_of_heat": 1.5}, {"branch": 1, "at": "q = (1/15, 0, 0)", "equivalent_wavevectors": 4, "frequency_cm-1": 16, "speed_km_per_s": 2.9, "lifetime_ps": 55, "percent_of_heat": 1.4}], "heat_capacity_weighted_anharmonic_linewidth_percent_of_frequency": 2.1, "cubic_forces_at_classical_thermal_displacements_percent_of_harmonic": 15, "four_phonon_percent_of_heat_carrying_phonons_scattering": 5, "tunnelling_percent_of_conductivity": 3}, "ground_state": {"method": "r²SCAN", "program": "dft", "energy_above_hull_meV_per_atom": 0, "magnetic_order": "none"}, "notes_on_the_results": {"notes": ["The conductivity would be 5% higher without four-phonon scattering, and 1% lower in the relaxation-time approximation.", "Our own correction for the longest sound waves, which phono3py's mesh samples poorly, gives 9% of the conductivity.", "Tunnelling isn't calculated again for the mean values without four-phonon scattering, with one isotope of each element and in grains, but is held at 0.15 W/(m K).", "By the fitted force constants, the lowest optical mode at Γ is 91 cm⁻¹, moving the atoms mostly perpendicular to c, with 95% of its kinetic energy on La; and the lowest mode of the waves that double the cell, at Z, is 59 cm⁻¹, moving the atoms mostly perpendicular to c, with 84% of its kinetic energy on La.", "A separate calculation of its harmonic spectrum, by frozen waves, found no imaginary mode at its own wavevectors.", "The remaining notes are on the crystal's structure and ground state.", "Learned potentials relaxed some other structures of this formula and put them higher, and DFT didn't calculate them, so one may still be lower."]}, "run_times": {"this_property": ["Drawing of randomly displaced supercells: 1 s on 4 vCPUs (AMD EPYC).", "r²SCAN single point, 110 runs: from 9 s (18 atoms, 12 k-points) to 34 s (30 atoms, 16 k-points) on 4 vCPUs (AMD EPYC), summing to 31 min.", "r²SCAN single point, 2 runs (30 atoms, 3×3×3 k-mesh): 15 to 16 s each on 16 vCPUs (AMD EPYC).", "r²SCAN DFPT permittivity and Born charges with their ground state (6 atoms, 128 k-points, further k-points of its own for the field's response): 27 s on 4 vCPUs (AMD EPYC).", "phono3py and FourPhonon, phonon Boltzmann transport with three-phonon scattering and randomly sampled four-phonon processes, after a fit of force constants to given forces (6 atoms, 2,025 three-phonon q-points): 4.3 min on 16 vCPUs (AMD EPYC).", "Together these used 3.4 vCPU-hours."]}}